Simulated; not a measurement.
{"formula": "Bi2Ti4O11", "space_group": "C2/m", "property": "quasiparticle band gap", "method": {"name": "G₀W₀ from r²SCAN with the DFT code's correction for the incomplete basis, without phonons or spin–orbit coupling, but for the values that name the coupling", "program": "The DFT code, with the basis correction from", "known_error": "In our tests on 28 compounds of Ti, V or Cr, G₀W₀ from r²SCAN with the basis correction and the self-energy's diagonal alone missed 9 measured band gaps by 0.3 eV on average (by 6% in the median) and by 0.9 at worst, and was too wide in 7 and too narrow in 2. It lay from 0.27 eV below to 2.61 eV above the 19 measured optical gaps, which excitons can lower, and differed from them by 32% in the median. Spin–orbit coupling was included in 24 of those tests."}, "notes": ["For the gap with spin–orbit coupling, each band edge is moved as the coupling moves it in r²SCAN.", "Excitons absorb light below this gap: by some tens of meV in a covalent semiconductor, by up to several tenths of an eV in an oxide, and by 1 to 4 eV where molecular ions or separate groups, such as NO₂⁻ or VO₄³⁻, hold them.", "Coordinates of k are in the reciprocal axes of the conventional cell."], "structure": {"cell": {"a": 14.724, "b": 3.777, "c": 10.165, "beta": 132.8}, "sites": [["Bi", "4i", 0.3897, 0, 0.1401], ["Ti", "4i", 0.1191, 0, 0.5331], ["Ti", "4i", 0.1618, 0, 0.2184], ["O", "2a", 0, 0, 0], ["O", "4i", 0.0633, 0, 0.6684], ["O", "4i", 0.1254, 0, 0.3551], ["O", "4i", 0.2094, 0, 0.0501], ["O", "4i", 0.2995, 0, 0.7601], ["O", "4i", 0.3547, 0, 0.4291]], "relaxed_in": "r²SCAN", "starting_structure": "a calculated one from the Materials Project"}, "values": {"band_gap_eV": 3.59, "gap_type": "indirect", "valence_top_at": "zone-boundary point k = (0.5, 0.5, 0)", "conduction_bottom_at": "zone-boundary point k = (0, 0, 0.5)", "least_direct_gap_eV": 4.01, "least_direct_gap_at": "zone-boundary point k = (0, 0, 0.5)", "numerical_error_eV": 0.25, "quasiparticle_weight_at_valence_top": 0.74, "quasiparticle_weight_at_conduction_bottom": 0.74, "gap_between_the_same_states_in_r²SCAN_eV": 2.5, "gap_between_the_same_states_with_bare_exchange_eV": 14.1, "band_gap_with_spin_orbit_eV": 3.58, "least_direct_gap_with_spin_orbit_eV": 4.01}, "measured": ["Measured on Bi2Ti4O11 (monoclinic, C2/c): optical gap 3.24 eV (powder, UV-Vis diffuse reflectance)."], "ground_state": {"method": "r²SCAN", "program": "dft", "energy_above_hull_meV_per_atom": 0, "band_gap_eV": 2.5, "band_gap_with_spin_orbit_eV": 2.5, "magnetic_order": "none"}, "notes_on_the_results": {"notes": ["On 24 k-points, with the screening and the empty bands cut off at 100 eV, G₀W₀'s gap is an unconverged 3.63 eV between the final edge states. Extrapolating the mesh, from 16 and 24 points, changes that by 0.00 eV. The DFT code's own correction for the incomplete basis, taken from two further runs on that finer mesh, one without it and one with it and with the program's own choice of bands and screening cutoff, changes it by −0.05 eV. The numerical error is about ±0.25 eV, mostly from the basis. The basis's share of that error isn't measured for this crystal, but is taken as 40% of the correction, and at least 0.25 eV.", "The compact d levels of Ti converge very slowly with the basis in GW, so where they form a band edge, the gap rests on the DFT code's correction for that basis, and may be off by a few tenths of an eV. Its accuracy isn't established for Ti, where the error may be larger.", "Spin–orbit coupling changes r²SCAN's gap by under 0.02 eV.", "As is usual, this G₀W₀ takes only the self-energy's diagonal, and linearises the quasiparticle equation. The weights Z are from the runs without the basis correction.", "The DFT code gives the quasiparticle levels and their correction for the basis, and our own scripts extrapolate them in k-points and interpolate them onto a denser mesh of k-points."]}, "run_times": {"this_property": ["G₀W₀@r²SCAN quasiparticle energies with their ground state (17 atoms, 16 k-points, 543 bands, 100 eV screening cutoff): 31 s on 4 vCPUs (AMD EPYC).", "G₀W₀@r²SCAN quasiparticle energies with their ground state (17 atoms, 24 k-points, 543 bands, 100 eV screening cutoff): 20 s on 16 vCPUs (AMD EPYC).", "r²SCAN single point with band energies, 2 runs (17 atoms, 48 k-points): 8 s (bands at 10 k-points) and 9 s (bands at 1 k-point) on 4 vCPUs (AMD EPYC).", "G₀W₀@r²SCAN quasiparticle energies without the basis correction, with their ground state (17 atoms, 24 k-points, 543 bands, 100 eV screening cutoff): 49 s on 4 vCPUs (Intel Xeon).", "G₀W₀@r²SCAN quasiparticle energies with the basis correction, with their ground state (17 atoms, 24 k-points, 391 bands, 101 eV screening cutoff): 56 s on 4 vCPUs (Intel Xeon).", "r²SCAN+SOC single point with band energies (17 atoms, 48 k-points, with a search for the band edges over many further k-points): 12 s on 16 vCPUs (AMD EPYC).", "Together these used 19 vCPU-minutes."]}}